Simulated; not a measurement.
{"formula": "YAg6Ge2", "space_group": "P4/mmm", "property": "electric field gradients and quadrupole couplings", "method": {"name": "r²SCAN", "program": "dft", "known_error": "In our tests on 74 crystals, 83 quadrupole couplings of various elements lay typically 10% from the measured ones, and within 25% four times in five, though small ones can be far off."}, "notes": ["The gradients are for atoms at rest. Vzz is the tensor's principal value of largest size. A coupling is the size of eQVzz/h, for the isotope's tabulated quadrupole moment Q (Stone, IAEA, INDC(NDS)-0833, 2021). A site's number counts its element's sites in the structure's order."], "caution": "Some of these results are doubtful; see the notes after them.", "structure": {"cell": {"a": 4.144, "c": 9.779}, "sites": [["Y", "1a", 0, 0, 0], ["Ag", "1b", 0, 0, 0.5], ["Ag", "1d", 0.5, 0.5, 0.5], ["Ag", "4i", 0, 0.5, 0.2906], ["Ge", "2h", 0.5, 0.5, 0.1225]], "relaxed_in": "r²SCAN", "starting_structure": "a calculated one from the Alexandria database"}, "values": {"sites": {"Y": {"Vzz_1e21_V_per_m2": 3.38, "asymmetry": 0.0}, "Ag1": {"Vzz_1e21_V_per_m2": null}, "Ag2": {"Vzz_1e21_V_per_m2": 2.39, "asymmetry": 0.0}, "Ag3": {"Vzz_1e21_V_per_m2": 1.15, "asymmetry": 0.88}, "Ge": {"Vzz_1e21_V_per_m2": 5.91, "asymmetry": 0.0, "Vzz_axis": "along c (towards a neighbouring Ge)", "isotope": "73Ge", "quadrupole_coupling_size_MHz": 28.0, "highest_NQR_line_MHz": 4.67}}}, "ground_state": {"method": "r²SCAN", "program": "dft", "energy_above_hull_meV_per_atom": 50, "magnetic_order": "none"}, "notes_on_the_results": {"notes": ["In 10²¹ V/m², Vzz comes out as +0.02 (asymmetry 0.00) at Ag1. That isn't given as a value, since it changes much with the k-points.", "By Löwdin's projections, Ge's p orbital along the axis of Vzz holds 0.95 electrons, and the two across it 1.16 each on average. These counts move charge from anions to cations, so they compare only between sites with like neighbours, and to about 0.03 electron. In our tests such counts followed large changes of a gradient, but not always those of about 10%.", "At Y, Ag2 and Ag3, a coarser mesh of k-points may change the gradient by up to a quarter, or by 0.04 × 10²¹ V/m² where it is small.", "Where the asymmetry is near 1, Vzz's sign and axis say little."]}, "run_times": {"this_property": ["r²SCAN single point with electric field gradients (9 atoms, 2,352 k-points): 14 s on 16 vCPUs (AMD EPYC).", "r²SCAN single point with electric field gradients (9 atoms, 1,152 k-points): 28 s on 4 vCPUs (AMD EPYC).", "r²SCAN single point (9 atoms, 576 k-points): 28 s on 4 vCPUs (AMD EPYC).", "Together these used 7.5 vCPU-minutes."]}}